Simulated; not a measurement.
{"formula": "C10H4Cl8N2Zn", "space_group": "P4_2nm", "property": "band gap under pressure", "method": {"name": "r²SCAN+rVV10, from cells of slightly less and more volume with the shape and atoms relaxed, at 0 K", "program": "dft", "known_error": "In our tests of r²SCAN on nine mostly stiff crystals without moments, the gap's dE/d ln V was on average 1.0 eV from the measured one and its dE/dP 7 meV per GPa, though a soft crystal's error per GPa can be many times that."}, "notes": ["Its molecules, chains or layers are only weakly bound to one another, so the modulus, and any slope per GPa, is rough.", "The remaining notes are on the crystal's structure and ground state.", "In a crystal of molecules, the gap in r²SCAN+rVV10 was typically 35 to 45% narrower than by G₀W₀ in our tests."], "caution": "Some of these results are doubtful; see the notes after them.", "values": {"gap_slope_with_pressure_meV_per_GPa": -97.0, "gap_slope_with_log_volume_eV": 1.26, "least_direct_gap_slope_with_log_volume_eV": 0.78, "hydrostatic_bulk_modulus_GPa": 13.0}, "structure": {"cell": {"a": 12.346, "c": 5.228}, "sites": [["Zn", "2a", 0, 0, 0.0014], ["C", "4c", 0.2004, 0.2004, 0.3691], ["C", "8d", 0.054, 0.1865, 0.6705], ["C", "8d", 0.1053, 0.2423, 0.4753], ["N", "4c", 0.0934, 0.0934, 0.7619], ["H", "8d", 0.0208, 0.7838, 0.7532], ["Cl", "4c", 0.2616, 0.2616, 0.1162], ["Cl", "4c", 0.3857, 0.3857, 0.6801], ["Cl", "8d", 0.0484, 0.3588, 0.3598]], "relaxed_in": "r²SCAN+rVV10", "starting_structure": "a measured one from the Crystallography Open Database"}, "ground_state": {"method": "r²SCAN+rVV10", "program": "dft", "energy_above_hull_meV_per_atom": 176, "band_gap_eV": 3.55, "magnetic_order": "none"}, "notes_on_the_results": {"notes": ["With 2% less and more volume (steps of 0.02 in ln V), and the shape and atoms relaxed, the pressure changes by +0.28 and −0.23 GPa, which is a bulk modulus of 13.0 GPa. Each 1% of volume changes a by 0.56% and c by −0.12%.", "The r²SCAN+rVV10 gap changes by −26 meV when squeezed and by +24 meV when stretched, so dE/d ln V is 1.26 eV and dE/dP is −97.0 meV per GPa.", "The least direct gap changes by −16 meV when squeezed and by +15 meV when stretched, so its dE/d ln V is 0.78 eV and its dE/dP is −60.3 meV per GPa.", "A slope of under 1 eV in the volume is within the method's error, so even its sign is unsure."]}, "run_times": {"this_property": ["r²SCAN+rVV10 relaxation in a fixed cell, 5 runs (50 atoms, 63 k-points): from 38 s (1 step) to 2.8 min (4 steps) on 16 vCPUs (Intel Xeon), summing to 8.2 min.", "r²SCAN+rVV10 single point with band energies, 3 runs (50 atoms, 12 k-points, bands at 15 k-points): 21 to 26 s each on 16 vCPUs (Intel Xeon), summing to 69 s.", "Together these used 2.5 vCPU-hours."]}}